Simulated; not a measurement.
{"formula": "LaYO3", "space_group": "Ibca", "property": "effective masses", "method": {"name": "r²SCAN without spin–orbit coupling or phonons, as the bare bands' conductivity masses, averaged over each edge's carriers at 300 K", "program": "The DFT code and BoltzTraP2 26.3.1", "known_error": "We have no test on bands as narrow as its holes', whose masses depend strongly on the functional, and whose real carriers often hop as small polarons, while in our tests the electrons' masses of 12 semiconductors were 8% off HSE06's."}, "notes": ["A carrier's mass is the harmonic mean over directions.", "The distance to the next band is the least at one k-point, among the states within 0.1 eV of the edge.", "The remaining notes are on the crystal's structure and ground state.", "The gap in r²SCAN is typically 20 to 30% too narrow, by our tests."], "caution": "Some of these results are doubtful; see the notes after them.", "values": {"electron_mass_mₑ": 0.64, "electron_masses_by_direction_mₑ": {"along c": 0.63, "along a": 0.64, "along b": 0.65}, "electron_density_of_states_mass_mₑ": 0.62, "effective_density_of_conduction_states_at_300_K_per_cm3": 1.2e+19, "conduction_bottom_at": "Γ", "distance_to_the_next_conduction_band_eV": 0.25, "hole_mass_mₑ": 5.7, "hole_masses_by_direction_mₑ": {"along c": 3.8, "along a": 6.6, "along b": 9.4}, "hole_density_of_states_mass_mₑ": 7.3, "effective_density_of_valence_states_at_300_K_per_cm3": 4.9e+20, "valence_top_at": "Γ", "distance_to_the_next_valence_band_eV": 0.0}, "structure": {"cell": {"a": 10.971, "b": 10.992, "c": 11.023}, "sites": [["La", "8a", 0, 0, 0], ["La", "8d", 0.25, 0.2236, 0], ["Y", "8c", 0.2182, 0, 0.25], ["Y", "8e", 0, 0.25, 0.2779], ["O", "16f", 0.098, 0.142, 0.1342], ["O", "16f", 0.1308, 0.1037, 0.8497], ["O", "16f", 0.1404, 0.1262, 0.3907]], "relaxed_in": "r²SCAN", "starting_structure": "an ordered model of a disordered alloy, made by putting other elements into a structure from the Materials Project or the Crystallography Open Database and relaxing it with the learned potential PET-OMat"}, "ground_state": {"method": "r²SCAN", "program": "dft", "energy_above_hull_meV_per_atom": 32, "magnetic_order": "none"}, "notes_on_the_results": {"notes": ["A check of the slopes at some points suggests that the interpolation makes the holes about 10% too heavy.", "The remaining notes are on the crystal's structure and ground state.", "Another structure of this formula, one from the Materials Project in space group Pnma, lies 16 meV per atom below the crystal."]}, "run_times": {"this_property": ["r²SCAN single point with band energies, 5 runs (40 atoms, 16 k-points): from 17 s (bands at 24 k-points) to 3.0 min (bands at 320 k-points) on 16 vCPUs (AMD EPYC), summing to 8.2 min.", "BoltzTraP2, band interpolation and Boltzmann transport (40 atoms, 21 bands, 322 irreducible k-points): 6 s on 4 vCPUs (AMD EPYC).", "Together these used 2.2 vCPU-hours."]}}